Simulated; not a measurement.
{"formula": "SrAgAu2In", "space_group": "I-4m2", "property": "Bader charges", "method": {"name": "r²SCAN, with Bader's analysis of the density", "program": "our DFT code", "known_error": "In our tests on over 100 crystals, our DFT code's and VASP's mean charges of an element differed by 0.01 e in the median, and by about 0.3 e at most, in perchlorates, where our DFT code's match a calculation with all the electrons."}, "notes": ["A Bader charge is not an oxidation state: in a salt it's usually smaller, and in an alloy it also counts how the atoms share the space.", "Our own script averages the atoms' charges, and gives any maximum of the density on a bond between two like atoms of a non-metal or metalloid to those atoms.", "Electrons between the atoms, as in an electride, count as an atom's unless the density has a maximum there.", "The values leave out spin–orbit coupling."], "values": {"mean_charges_e": {"Sr": 1.47, "Ag": -0.12, "Au": -0.91, "In": 0.48}, "mean_basin_volumes_Å3": {"Sr": 19.5, "Ag": 21.4, "Au": 28.0, "In": 21.6}}, "structure": {"cell": {"a": 4.298, "c": 12.831}, "sites": [["Sr", "2a", 0, 0, 0], ["Ag", "2c", 0, 0.5, 0.25], ["Au", "4e", 0, 0, 0.3937], ["In", "2d", 0, 0.5, 0.75]], "relaxed_in": "r²SCAN", "starting_structure": "a calculated one from the Alexandria database"}, "ground_state": {"method": "r²SCAN", "program": "our DFT code", "energy_above_hull_meV_per_atom": 17, "magnetic_order": "none"}, "run_times": {"this_property": ["Our DFT code, r²SCAN single point with Bader charges (5 atoms, 800 k-points): 22 s on 4 vCPUs (AMD EPYC)."]}}